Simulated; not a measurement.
{"formula": "BaEuAg2Te2F2", "space_group": "P4mm", "property": "magnetocrystalline anisotropy and orbital moments", "method": {"name": "r²SCAN with spin–orbit coupling, in the projected form, by second variation, and then self-consistently", "program": "dft", "known_error": "On insulators of Gd and Eu in our tests, the results that passed our checks missed the measured anisotropy by up to 0.4 meV for each such atom. r²SCAN has no unique form for spins that can tilt. On 60 random magnets with small cells, in the DFT code but with older PAW data and coarser k-meshes, the spin–orbit part in its multicollinear form, which we trust less, differed from the projected form's by a median of 21%, and had the other sign for 6."}, "notes": ["These values belong to the calculated collinear order, which may well not be the real one, and another order would have others.", "A half-filled f shell has next to no orbital moment, so its own anisotropy is small. In our tests on gadolinium and on compounds of it and of europium, the results that passed our checks missed the measured anisotropy by up to 0.4 meV for each such atom in insulators, in r²SCAN, and by up to 1.8 in metals, in PBEsol. Semilocal functionals put europium's filled f levels too high, so where they come near the Fermi level the miss can be larger. In our tests on its compounds they mostly came so near that no result passed them.", "The anisotropy is for 0 K, and includes the dipolar energy. We haven't tested the orbital moments against measurements.", "The remaining notes are on the crystal's structure and ground state.", "r²SCAN can make the volume of a compound of divalent Eu 5% too small.", "r²SCAN puts europium's filled 4f states too high, so the real gap may be much wider than r²SCAN's.", "The ground state's two gaps alone don't show whether spin–orbit coupling has inverted the bands.", "With spin–orbit coupling a gap in r²SCAN is usually too narrow, unless the bands are inverted, so it needn't be nearer the real one than the gap without.", "r²SCAN can choose the wrong magnetic order, or give one to a crystal that really has none."], "caution": "The crystal's structure or ground state is in some doubt; see the notes after the results.", "structure": {"cell": {"a": 4.415, "c": 9.727}, "sites": [["Ag", "2c", 0.5, 0, 0], ["Ba", "1a", 0, 0, 0.3666], ["Eu", "1b", 0.5, 0.5, 0.6508], ["Te", "1a", 0, 0, 0.8079], ["Te", "1b", 0.5, 0.5, 0.1936], ["F", "2c", 0.5, 0, 0.5195]], "relaxed_in": "r²SCAN", "starting_structure": "a calculated one from the Open Quantum Materials Database"}, "values": {"anisotropy_constant_MJ_per_m3": -0.43, "anisotropy_energy_meV_per_magnetic_atom": -0.51, "easy_plane_at_right_angles_to": "c", "direction_is_clear_of_the_known_error": true, "field_that_turns_it_out_of_the_plane_T": 2.5, "spin_magnetisation_T": 0.43, "orbital_moments_μB": {"spins along c": {"Eu": -0.009}, "spins along a": {"Eu": -0.011}}}, "ground_state": {"method": "r²SCAN", "program": "dft", "energy_above_hull_meV_per_atom": 19, "magnetic_order": "ferromagnetic", "kind_of_order_is_decided_in_this_method": false}, "notes_on_the_results": {"notes": ["Spin–orbit coupling is added to the collinear state by second variation, and then self-consistently. In r²SCAN the spin moments within atomic spheres are Eu 6.79 μB. Without spin–orbit coupling, and on a rough k-mesh, the gap is about 0.5 eV. With the coupling, the narrowest in the self-consistent runs is 0.27 eV.", "The spins lie in the plane at right angles to c. Along c they cost 0.51 meV per magnetic atom more, so K = −0.43 MJ/m³, to within about 0.02 from the k-points and their smearing.", "In meV per magnetic atom, the energy along a less that along c is made of −0.366 from spin–orbit coupling in second variation, −0.022 from making it self-consistent and −0.122 from the dipolar fields between the atoms (without a sample's shape). Half the change in each element's spin–orbit energy is Ag −0.022, Ba −0.002, Eu −0.318, Te −0.048, F +0.003. That splits what two elements cause together equally between them, and would add up to the first part if second order were exact.", "Orbital moments are means over a site's atoms, projected on orthogonalised (Löwdin) atomic orbitals, in second variation, and positive where parallel to the atom's spin.", "As a magnet it has no easy axis, and so no magnetic hardness.", "The dipolar part is summed over the spin density of the run without spin–orbit coupling. It leaves out each atom's field on itself, taking an atom to be all the points that lie nearest to it. With touching spheres as the atoms, it would be −0.121 meV per magnetic atom, in place of −0.122.", "In its projected form, r²SCAN sees the spin density only along the direction that is being tested, so a tilt of the spins away from that direction has no exchange field.", "The finest k-mesh has 576 points, with a smearing of 0.05 eV. The directions are compared by their free energies at that smearing. The PAW data and the cutoff, of 627 eV, are the defaults of the DFT code.", "The remaining notes are on the crystal's structure and ground state.", "Going by its formulas, the lowest mixture of competing phases holds more trivalent Eu than the crystal does. r²SCAN binds that ion too weakly, and so puts the crystal too low against that mixture.", "The magnetic order is undecided, since the lowest states are too close to rank with confidence.", "The gap depends on the order: in r²SCAN and on the same k-points, another state, with opposed spins and no net moment, has a gap that is 0.11 eV wider."]}, "run_times": {"this_property": ["r²SCAN single point (8 atoms, 72 k-points, spin-polarised): 15 s on 8 vCPUs (Intel Xeon).", "NumPy and SciPy, dipolar sum over the spin density: 4 s on 8 vCPUs (Intel Xeon).", "r²SCAN single point with force-theorem magnetic anisotropy, continued from the converged state (8 atoms, 72 k-points, 576-point k-mesh for the non-self-consistent bands, spin-polarised): 87 s on 8 vCPUs (Intel Xeon).", "r²SCAN+SOC single point, 2 runs (8 atoms, 576 k-points, non-collinear): 1.9 to 5.1 min each on 8 vCPUs (Intel Xeon).", "Together these used 70 vCPU-minutes."]}}